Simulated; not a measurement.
{"formula": "SrGaGe", "space_group": "P6_3/mmc", "property": "shifts of the vibrations at Γ with pressure", "method": {"name": "harmonic modes at Γ, from force constants by perturbation theory in r²SCAN, in cells with 2% less and more volume, with the shape and atoms relaxed", "program": "The DFT code, with our own scripts for the modes and their slopes", "known_error": "In our only test on a metal, Sb, the slope was nearly twice the measured one, while in 14 insulators without moments, half of 62 measured slopes, all under 10 cm⁻¹ per GPa, were met within 0.4."}, "notes": ["A Grüneisen parameter is −d ln ν/d ln V, and a slope is that times the frequency over the bulk modulus, both at zero pressure and 0 K.", "Under 50 cm⁻¹ neither a Grüneisen parameter nor a slope counts as a value, since a small error in the forces can change them much.", "In our tests, two codes' Grüneisen parameters differed by up to 0.15 for lines above 170 cm⁻¹, and mostly by up to 0.4 for those from 90 to 150, and none under 90 was compared. For a line near 90 cm⁻¹ that pressure softens fast, they were −5.9 and −4.4.", "In our tests on 20 non-magnetic metals in r²SCAN, 1.5 times the k-points along each axis changed the highest line's Grüneisen parameter by 3% or less in 18, and by 10 and 14% in the other two.", "The k-points can move a metal's low modes far: in our tests a denser mesh raised one by half in one metal, and made a large imaginary one real in another."], "caution": "Some of these results are doubtful; see the notes after them.", "structure": {"cell": {"a": 4.256, "c": 19.039}, "sites": [["Sr", "2a", 0, 0, 0], ["Sr", "2b", 0, 0, 0.25], ["Ga", "4f", "1/3", "2/3", 0.1437], ["Ge", "4f", "1/3", "2/3", 0.6122]], "relaxed_in": "r²SCAN", "starting_structure": "a calculated one from the Materials Project"}, "values": {"highest_mode_slope_cm-1_per_GPa": 5.7, "highest_mode_gruneisen_parameter": 1.15, "least_gruneisen_parameter_of_modes_from_50_cm-1": -0.1, "modes": [{"frequency_cm-1": 45, "symmetry": "E2g", "allowed_in": "Raman", "gruneisen_parameter": null, "slope_cm-1_per_GPa": null, "kinetic_energy_and_motion": "Ga 37%, Ge 32%, Sr 30%"}, {"frequency_cm-1": 51, "symmetry": "E2u", "allowed_in": "neither Raman nor infrared", "gruneisen_parameter": 2.0, "slope_cm-1_per_GPa": 2.1, "kinetic_energy_and_motion": "Sr 39%, Ge 35%, Ga 26%"}, {"frequency_cm-1": 55, "symmetry": "B2u", "allowed_in": "neither Raman nor infrared", "gruneisen_parameter": 1.1, "slope_cm-1_per_GPa": 1.2, "kinetic_energy_and_motion": "Ga 38%, Ge 38%, Sr 24%"}, {"frequency_cm-1": 64, "symmetry": "B1g", "allowed_in": "neither Raman nor infrared", "gruneisen_parameter": 1.3, "slope_cm-1_per_GPa": 1.7, "kinetic_energy_and_motion": "Ga 39%, Ge 32%, Sr 29%"}, {"frequency_cm-1": 80, "symmetry": "E1g", "allowed_in": "Raman", "gruneisen_parameter": 1.9, "slope_cm-1_per_GPa": 3.1, "kinetic_energy_and_motion": "Ge 52%, Ga 48%"}, {"frequency_cm-1": 87, "symmetry": "A1g", "allowed_in": "Raman", "gruneisen_parameter": 0.9, "slope_cm-1_per_GPa": 1.6, "kinetic_energy_and_motion": "Ga 77%, Ge 23%"}, {"frequency_cm-1": 97, "symmetry": "E1u", "allowed_in": "infrared", "gruneisen_parameter": 2.0, "slope_cm-1_per_GPa": 4.1, "kinetic_energy_and_motion": "Sr 96%"}, {"frequency_cm-1": 107, "symmetry": "B2u", "allowed_in": "neither Raman nor infrared", "gruneisen_parameter": 0.8, "slope_cm-1_per_GPa": 1.8, "kinetic_energy_and_motion": "Ge 62%, Ga 21%, Sr 17%"}, {"frequency_cm-1": 109, "symmetry": "A2u", "allowed_in": "infrared", "gruneisen_parameter": 2.2, "slope_cm-1_per_GPa": 4.9, "kinetic_energy_and_motion": "Sr 44%, Ge 32%, Ga 25%"}, {"frequency_cm-1": 110, "symmetry": "E2u", "allowed_in": "neither Raman nor infrared", "gruneisen_parameter": 1.9, "slope_cm-1_per_GPa": 4.3, "kinetic_energy_and_motion": "Sr 61%, Ga 22%, Ge 17%"}, {"frequency_cm-1": 124, "symmetry": "E2g", "allowed_in": "Raman", "gruneisen_parameter": 2.0, "slope_cm-1_per_GPa": 5.0, "kinetic_energy_and_motion": "Sr 68%, Ge 22%"}, {"frequency_cm-1": 124, "symmetry": "B1g", "allowed_in": "neither Raman nor infrared", "gruneisen_parameter": 1.0, "slope_cm-1_per_GPa": 2.6, "kinetic_energy_and_motion": "Ga 58%, Sr 34%"}, {"frequency_cm-1": 125, "symmetry": "A1g", "allowed_in": "Raman", "gruneisen_parameter": -0.1, "slope_cm-1_per_GPa": -0.3, "kinetic_energy_and_motion": "Ge 77%, Ga 23%"}, {"frequency_cm-1": 128, "symmetry": "E1u", "allowed_in": "infrared", "gruneisen_parameter": 1.9, "slope_cm-1_per_GPa": 5.0, "kinetic_energy_and_motion": "Sr 65%, Ge 23%"}, {"frequency_cm-1": 137, "symmetry": "A2u", "allowed_in": "infrared", "gruneisen_parameter": 1.2, "slope_cm-1_per_GPa": 3.5, "kinetic_energy_and_motion": "Sr 57%, Ge 23%, Ga 20%"}, {"frequency_cm-1": 139, "symmetry": "B2u", "allowed_in": "neither Raman nor infrared", "gruneisen_parameter": 1.2, "slope_cm-1_per_GPa": 3.5, "kinetic_energy_and_motion": "Sr 59%, Ga 41%"}, {"frequency_cm-1": 145, "symmetry": "A2u", "allowed_in": "infrared", "gruneisen_parameter": 1.8, "slope_cm-1_per_GPa": 5.3, "kinetic_energy_and_motion": "Sr 61%, Ga 25%"}, {"frequency_cm-1": 146, "symmetry": "B1g", "allowed_in": "neither Raman nor infrared", "gruneisen_parameter": 1.1, "slope_cm-1_per_GPa": 3.2, "kinetic_energy_and_motion": "Ge 60%, Sr 37%"}, {"frequency_cm-1": 238, "symmetry": "E1g", "allowed_in": "Raman", "gruneisen_parameter": 1.16, "slope_cm-1_per_GPa": 5.7, "kinetic_energy_and_motion": "Ga 52%, Ge 48%; stretches Ga–Ge"}, {"frequency_cm-1": 238, "symmetry": "E2u", "allowed_in": "neither Raman nor infrared", "gruneisen_parameter": 1.17, "slope_cm-1_per_GPa": 5.8, "kinetic_energy_and_motion": "Ga 52%, Ge 48%; stretches Ga–Ge"}, {"frequency_cm-1": 239, "symmetry": "E2g", "allowed_in": "Raman", "gruneisen_parameter": 1.18, "slope_cm-1_per_GPa": 5.8, "kinetic_energy_and_motion": "Ga 53%, Ge 46%; stretches Ga–Ge"}, {"frequency_cm-1": 239, "symmetry": "E1u", "allowed_in": "infrared", "gruneisen_parameter": 1.15, "slope_cm-1_per_GPa": 5.7, "kinetic_energy_and_motion": "Ga 53%, Ge 45%; stretches Ga–Ge"}], "bulk_modulus_GPa": 49, "percent_change_of_axes_for_1_percent_of_volume": {"a": 0.24, "c": 0.52}}, "ground_state": {"method": "r²SCAN", "program": "dft", "energy_above_hull_meV_per_atom": 0, "magnetic_order": "none"}, "notes_on_the_results": {"notes": ["If it's really a metal, free electrons largely hide the infrared lines.", "A separate calculation of its harmonic spectrum, by frozen waves, found no imaginary mode at its own wavevectors.", "The remaining notes are on the crystal's structure and ground state.", "Learned potentials relaxed some other structures of this formula and put them higher, and DFT didn't calculate them, so one may still be lower."]}, "run_times": {"this_property": ["r²SCAN relaxation in a fixed cell, 7 runs (12 atoms, 432 k-points): from 7 s (2 steps) to 18 s (3 steps) on 16 vCPUs (AMD EPYC), summing to 85 s.", "r²SCAN DFPT Γ-point phonons with their ground state, 3 runs (12 atoms, 432 k-points): 8.4 to 8.5 min each on 16 vCPUs (AMD EPYC), summing to 25 min.", "Together these used 7.1 vCPU-hours."]}}